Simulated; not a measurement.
{"formula": "Mn7SiO12", "space_group": "I4_1/acd", "property": "formation and cohesive energy", "units": {"formation energy": "eV per atom", "cohesive energy": "eV per atom"}, "notes": ["The measured volume is a single paper's, mostly at room temperature, and other papers' can differ from it by 1 or 2%.", "These energies are for 0 K, without zero-point motion, and without spin–orbit coupling unless their method names it.", "The starting structure is a measured one from the Crystallography Open Database, with 80 atoms in the primitive cell.", "The ground states with a U are in r²SCAN+U (U = 1.7 eV on Mn) and PBE+U (U = 3.9 eV on Mn).", "Each ground state has the lowest of a few collinear magnetic orders, which needn't be the real crystal's.", "A method without structure_from relaxed the crystal itself. Its time sums all of its runs on this crystal, with any search of magnetic orders. A method with structure_from starts from that ground state, whose runs its time leaves out, and so does one with relaxed_again_from, which then relaxes the crystal by its own method. Runs on elements and free atoms, which many crystals share, are mostly left out too. Machines differ, so like runs' times can differ severalfold. K-points are counted before symmetry."], "caution": "Some of these results are doubtful; see the notes after them.", "calculated": {"the local density approximation": [{"method": "LDA", "program": "our DFT code", "notes": ["The ground state's runs didn't search the filling of the open d or f shell, so a state of lower energy, perhaps with a gap, may have been missed.", "Its PAW files were made for PBE, and in tests two programs' LDA formation energies typically differed by 0.01 eV per atom, and by 0.02 in oxides."], "values": {"formation energy": -1.922}, "volume_above_measured_percent": -6.2, "magnetic_order": "ferrimagnetic, undecided", "vCPU_hours": 29, "longest_run": "Our DFT code, LDA relaxation (160 atoms, 32 k-points, spin-polarised, 9 steps): 14 min on 16 vCPUs (AMD EPYC)"}], "GGAs": [{"method": "BLYP", "program": "our DFT code", "notes": ["The ground state's runs didn't search the filling of the open d or f shell, so a state of lower energy, perhaps with a gap, may have been missed."], "values": {"formation energy": -1.92}, "volume_above_measured_percent": 5.3, "magnetic_order": "ferrimagnetic, undecided", "vCPU_hours": 20, "longest_run": "Our DFT code, BLYP relaxation (80 atoms, 3×3×3 k-mesh, spin-polarised, 7 steps): 4.5 min on 16 vCPUs (Intel Xeon)"}, {"method": "PBE", "program": "our DFT code", "values": {"formation energy": -1.785}, "volume_above_measured_percent": 2.3, "magnetic_order": "antiferromagnetic", "vCPU_hours": 20, "longest_run": "Our DFT code, PBE relaxation (80 atoms, 3×3×3 k-mesh, spin-polarised, 9 steps): 4.4 min on 16 vCPUs (AMD EPYC)"}, {"method": "PBEsol", "program": "our DFT code", "values": {"formation energy": -1.786}, "volume_above_measured_percent": -1.7, "magnetic_order": "antiferromagnetic", "vCPU_hours": 25, "longest_run": "Our DFT code, PBEsol relaxation (80 atoms, 75 k-points, spin-polarised, 8 steps): 4.4 min on 16 vCPUs (Intel Xeon)", "notes_on_the_results": {"notes": ["Its relaxed structure has space group Fdd2."]}}, {"method": "revPBE", "program": "our DFT code", "values": {"formation energy": -1.69}, "volume_above_measured_percent": 4.7, "magnetic_order": "antiferromagnetic", "vCPU_hours": 23, "longest_run": "Our DFT code, revPBE single point with band energies (80 atoms, 4×4×4 k-mesh, bands at 44 k-points, spin-polarised): 7.0 min on 16 vCPUs (Intel Xeon)"}, {"method": "RPBE", "program": "our DFT code", "values": {"formation energy": -1.697}, "volume_above_measured_percent": 5.6, "magnetic_order": "antiferromagnetic", "vCPU_hours": 29, "longest_run": "Our DFT code, RPBE single point with band energies (80 atoms, 4×4×4 k-mesh, bands at 44 k-points, spin-polarised): 11 min on 16 vCPUs (Intel Xeon)", "notes_on_the_results": {"notes": ["Its relaxed structure has space group Fdd2."]}}], "GGAs with dispersion forces": [{"method": "optB86b-vdW", "program": "VASP 6.6.1", "values": {"formation energy": -1.952}, "volume_above_measured_percent": 0.2, "magnetic_order": "ferrimagnetic, undecided"}, {"method": "optB88-vdW", "program": "VASP 6.6.1", "values": {"formation energy": -2.041}, "volume_above_measured_percent": 1.1, "magnetic_order": "antiferromagnetic"}, {"method": "PBE+D3", "program": "our DFT code", "caution": "Some of these results are doubtful; see the notes after them.", "values": {"formation energy": -1.856}, "volume_above_measured_percent": 1.0, "magnetic_order": "antiferromagnetic", "vCPU_hours": 31, "longest_run": "Our DFT code, PBE+D3 relaxation (160 atoms, 18 k-points, spin-polarised, 10 steps): 15 min on 16 vCPUs (Intel Xeon)"}, {"method": "rev-vdW-DF2", "program": "VASP 6.6.1", "values": {"formation energy": -1.936}, "volume_above_measured_percent": 0.4, "magnetic_order": "antiferromagnetic"}, {"method": "revPBE+D3", "program": "our DFT code", "caution": "Some of these results are doubtful; see the notes after them.", "values": {"formation energy": -1.9}, "volume_above_measured_percent": 3.0, "magnetic_order": "antiferromagnetic", "vCPU_hours": 22, "longest_run": "Our DFT code, revPBE+D3 single point with band energies (80 atoms, 4×4×4 k-mesh, bands at 11 k-points, spin-polarised): 7.2 min on 16 vCPUs (Intel Xeon)"}, {"method": "rVV10", "program": "VASP 6.6.1", "values": {"formation energy": -1.969}, "volume_above_measured_percent": 2.9, "magnetic_order": "ferrimagnetic, undecided"}, {"method": "vdW-DF-cx", "program": "VASP 6.6.1", "values": {"formation energy": -1.887}, "volume_above_measured_percent": -0.6, "magnetic_order": "ferrimagnetic, undecided", "notes_on_the_results": {"notes": ["Its formation energy is from antiferromagnetic fcc Mn (space group Fm-3m, not its usual form), Si (space group Fd-3m) and O₂ molecules."]}}, {"method": "vdW-DF2", "program": "VASP 6.6.1", "values": {"formation energy": -2.12}, "volume_above_measured_percent": 7.1, "magnetic_order": "antiferromagnetic"}, {"method": "vdW-DF3-opt2", "program": "VASP 6.6.1", "values": {"formation energy": -1.961}, "volume_above_measured_percent": -0.1, "magnetic_order": "antiferromagnetic", "notes_on_the_results": {"notes": ["Its formation energy is from antiferromagnetic fcc Mn (space group Fm-3m, not its usual form), Si (space group Fd-3m) and O₂ molecules."]}}], "meta-GGAs": [{"method": "LAK", "program": "VASP 6.6.1", "values": {"formation energy": -2.317}, "volume_above_measured_percent": 2.9, "magnetic_order": "ferromagnetic, undecided"}, {"method": "MS2", "program": "VASP 6.6.1", "values": {"formation energy": -2.035}, "volume_above_measured_percent": -0.6, "magnetic_order": "ferrimagnetic, undecided", "notes_on_the_results": {"notes": ["Its formation energy is from antiferromagnetic distorted δ-Mn (space group I4/mmm, not its usual form), Si (space group Fd-3m) and O₂ molecules."]}}, {"method": "revTPSS", "program": "VASP 6.6.1", "notes": ["In our tests this functional took one or more elements, which it isn't run on, to energies that seem too low by over 0.1 eV per atom. A compound could do the same."], "values": {"formation energy": -1.848}, "volume_above_measured_percent": 0.5, "magnetic_order": "antiferromagnetic"}, {"method": "r²SCAN", "program": "our DFT code", "values": {"formation energy": -2.233, "cohesive energy": 5.3}, "volume_above_measured_percent": 0.4, "magnetic_order": "ferromagnetic", "vCPU_hours": 13, "longest_run": "Our DFT code, r²SCAN single point (160 atoms, 32 k-points, spin-polarised): 8.6 min on 16 vCPUs (Intel Xeon)", "notes_on_the_results": {"notes": ["Its formation energy is from antiferromagnetic δ-Mn (space group Im-3m, lower in r²SCAN than its usual form), Si (space group Fd-3m) and O₂ molecules."]}}, {"method": "r²SCAN", "program": "VASP 6.6.1", "values": {"formation energy": -2.242, "cohesive energy": 5.29}, "volume_above_measured_percent": 0.5, "magnetic_order": "ferromagnetic, undecided", "notes_on_the_results": {"notes": ["Its formation energy is from antiferromagnetic δ-Mn (space group Im-3m, lower in r²SCAN than its usual form), Si (space group Fd-3m) and O₂ molecules."]}}, {"method": "r²SCAN+D3", "program": "our DFT code", "caution": "Some of these results are doubtful; see the notes after them.", "values": {"formation energy": -2.272}, "volume_above_measured_percent": 0.8, "magnetic_order": "ferromagnetic", "vCPU_hours": 17, "longest_run": "Our DFT code, r²SCAN+D3 relaxation (160 atoms, 18 k-points, spin-polarised, 8 steps): 14 min on 16 vCPUs (Intel Xeon)"}, {"method": "r²SCAN+D4", "program": "our DFT code", "values": {"formation energy": -2.299}, "volume_above_measured_percent": -0.2, "magnetic_order": "ferromagnetic", "vCPU_hours": 19, "longest_run": "Our DFT code, r²SCAN+D4 single point (160 atoms, 64 k-points, spin-polarised): 13 min on 16 vCPUs (AMD EPYC)"}, {"method": "r²SCAN+rVV10", "program": "our DFT code", "values": {"formation energy": -2.284, "cohesive energy": 5.45}, "volume_above_measured_percent": -0.4, "magnetic_order": "ferromagnetic", "vCPU_hours": 20, "longest_run": "Our DFT code, r²SCAN+rVV10 relaxation (160 atoms, 16 k-points, spin-polarised, 6 steps): 11 min on 16 vCPUs (Intel Xeon)", "notes_on_the_results": {"notes": ["Its formation energy is from antiferromagnetic δ-Mn (space group Im-3m, lower in r²SCAN+rVV10 than its usual form), Si (space group Fd-3m) and O₂ molecules."]}}, {"method": "SCAN", "program": "VASP 6.6.1", "values": {"formation energy": -2.235}, "volume_above_measured_percent": -0.3, "magnetic_order": "ferromagnetic, undecided"}], "functionals with a Hubbard U": [{"method": "PBE+U", "program": "our DFT code", "is_fitted_to_such_measurements": true, "notes": ["The reference energies of O₂, F₂, Cl₂ and each metal with a U, and most values of U, were fitted to measured formation enthalpies, which may have included this crystal's."], "values": {"formation energy": -2.17}, "volume_above_measured_percent": 5.6, "magnetic_order": "ferromagnetic", "vCPU_hours": 7.9, "longest_run": "Our DFT code, PBE+U search for the lowest filling of the orbitals (80 atoms, 9 k-points, spin-polarised, light settings): 3.5 min on 4 vCPUs (Intel Xeon)"}, {"method": "r²SCAN+U", "program": "our DFT code", "is_fitted_to_such_measurements": true, "notes": ["The reference energies of O₂, F₂, Cl₂ and each metal with a U, and most values of U, were fitted to measured formation enthalpies, which may have included this crystal's."], "values": {"formation energy": -2.225}, "volume_above_measured_percent": 1.2, "magnetic_order": "ferromagnetic", "vCPU_hours": 9.7, "longest_run": "Our DFT code, r²SCAN+U single point with band energies (80 atoms, 75 k-points, bands at 41 k-points, spin-polarised): 2.6 min on 16 vCPUs (Intel Xeon)"}], "hybrid functionals": [{"method": "B3LYP", "program": "our DFT code", "values": {"formation energy": -2.236}, "volume_above_measured_percent": 2.5, "magnetic_order": "ferromagnetic, undecided", "vCPU_hours": 45, "longest_run": "Our DFT code, B3LYP single point (80 atoms, 9 k-points, spin-polarised): 15 min on 32 vCPUs (Intel Xeon)"}, {"method": "HSE06", "program": "our DFT code", "values": {"formation energy": -2.087}, "volume_above_measured_percent": 0.0, "magnetic_order": "ferromagnetic, undecided", "vCPU_hours": 35, "longest_run": "Our DFT code, HSE06 single point (80 atoms, 9 k-points, spin-polarised): 13 min on 32 vCPUs (Intel Xeon)"}, {"method": "HSEsol", "program": "our DFT code", "values": {"formation energy": -2.184}, "volume_above_measured_percent": -2.5, "magnetic_order": "ferromagnetic, undecided", "vCPU_hours": 107, "longest_run": "Our DFT code, HSEsol relaxation (80 atoms, 9 k-points, spin-polarised, 6 steps): 61 min on 32 vCPUs (Intel Xeon)"}, {"method": "PBE0", "program": "our DFT code", "values": {"formation energy": -2.102}, "volume_above_measured_percent": 0.0, "magnetic_order": "ferromagnetic, undecided", "vCPU_hours": 44, "longest_run": "Our DFT code, PBE0 single point (80 atoms, 9 k-points, spin-polarised): 22 min on 32 vCPUs (Intel Xeon)"}, {"method": "r²SCAN0", "program": "our DFT code", "values": {"formation energy": -2.271}, "volume_above_measured_percent": -1.4, "magnetic_order": "ferromagnetic, undecided", "vCPU_hours": 50, "longest_run": "Our DFT code, r²SCAN0 single point (80 atoms, 9 k-points, spin-polarised): 23 min on 32 vCPUs (Intel Xeon)"}, {"method": "r²SCANh", "program": "our DFT code", "values": {"formation energy": -2.265}, "volume_above_measured_percent": -0.4, "magnetic_order": "ferromagnetic, undecided", "vCPU_hours": 38, "longest_run": "Our DFT code, r²SCANh single point (80 atoms, 9 k-points, spin-polarised): 13 min on 32 vCPUs (Intel Xeon)"}]}, "without_a_value": [{"methods": ["AM05 in VASP"], "why": "It ran, and gave no value of this that we count. Its report says: Elemental O couldn't be calculated in AM05, so there is no formation energy."}, {"methods": ["BEEF-vdW in VASP"], "why": "It gave no result. It was stopped before it finished."}, {"methods": ["OFR2 in VASP"], "why": "Our set-up doesn't run it."}], "notes_on_the_results": {"notes_on_several_methods": [{"methods": ["BLYP", "PBE", "PBEsol", "revPBE", "RPBE"], "note": "Its formation energy is from α-Mn (space group I-43m, taken as ferrimagnetic, unlike the real metal), Si (space group Fd-3m) and O₂ molecules."}, {"methods": ["optB86b-vdW", "optB88-vdW", "PBE+D3", "rev-vdW-DF2", "revPBE+D3", "rVV10", "vdW-DF2", "revTPSS"], "note": "Its formation energy is from antiferromagnetic γ-Mn (space group I4/mmm, not its usual form), Si (space group Fd-3m) and O₂ molecules."}, {"methods": ["PBE+D3", "revPBE+D3", "r²SCAN+D3", "HSE06+D3"], "note": "D3's coefficients change steeply with this crystal's size, which may have given it a false cell, energy, modulus or magnetic order."}, {"methods": ["LAK", "r²SCAN+D3", "r²SCAN+D4", "SCAN", "B3LYP", "HSE06", "HSEsol", "PBE0", "r²SCAN0", "r²SCANh"], "note": "Its formation energy is from antiferromagnetic δ-Mn (space group Im-3m, not its usual form), Si (space group Fd-3m) and O₂ molecules."}]}}